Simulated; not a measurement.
{"formula": "Ba2PdSn3", "space_group": "Fmmm", "property": "Bader charges", "method": {"name": "r²SCAN, with Bader's analysis of the density", "program": "our DFT code", "known_error": "In our tests on over 100 crystals, our DFT code's and VASP's mean charges of an element differed by 0.01 e in the median, and by about 0.3 e at most, in perchlorates, where our DFT code's match a calculation with all the electrons."}, "notes": ["A Bader charge is not an oxidation state: in a salt it's usually smaller, and in an alloy it also counts how the atoms share the space.", "Our own script averages the atoms' charges, and gives any maximum of the density on a bond between two like atoms of a non-metal or metalloid to those atoms.", "Electrons between the atoms, as in an electride, count as an atom's unless the density has a maximum there.", "The values leave out spin–orbit coupling."], "structure": {"cell": {"a": 9.529, "b": 10.122, "c": 16.521}, "sites": [["Ba", "8f", 0.25, 0.25, 0.25], ["Ba", "8h", 0, 0.2491, 0], ["Pd", "8i", 0, 0, 0.167], ["Sn", "8i", 0, 0, 0.3268], ["Sn", "16n", 0.2403, 0, 0.0866]], "relaxed_in": "r²SCAN", "starting_structure": "a calculated one from the Alexandria database"}, "values": {"mean_charges_e": {"Ba": 1.3, "Pd": -0.89, "Sn": -0.57}, "mean_basin_volumes_Å3": {"Ba": 29.9, "Pd": 30.5, "Sn": 36.3}}, "ground_state": {"method": "r²SCAN", "program": "our DFT code", "energy_above_hull_meV_per_atom": 24, "magnetic_order": "none"}, "run_times": {"this_property": ["Our DFT code, r²SCAN single point with Bader charges (12 atoms, 243 k-points): 17 s on 16 vCPUs (AMD EPYC)."]}}